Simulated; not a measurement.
{"material": "Sn(100) on Mo-ended Mo₂B(001) (CuAl₂ structure)", "family": "metal films on borides", "design": {"metal": "Sn(100)", "substrate": "Mo2B(001):Mo"}, "interface": "Sn(100) on Mo-ended Mo₂B(001) (CuAl₂ structure)", "metal_structure": "β-tin", "model": "A clean film on a clean face, at 0 K. It is strained to a common cell with at least six of its atoms to a layer, and never to a smaller one or a multiple of that, even where the two lattices match, so it usually meets the face at many different sites. The work of adhesion is the work to part them, or twice the metal's surface energy if that is less. The contact angle follows from it by the Young–Dupré equation.", "method": "r²SCAN+rVV10 with PAW at 450 eV, in the DFT code. The learned potential PET-MAD searched for the face's reconstruction and the film's placing, and DFT relaxed the lowest that it found, with the ceramic's lower half held and the film's outer layers rigid. There is no dipole correction. Each material's crystal and surface energy, and an insulator's band edges, were calculated once beforehand, and aren't among this design's timed runs.", "check_against_measurements": {"summary": "The work of adhesion was compared with published wetting, mostly read at second hand (Samsonov 1973, Passerone 2006 and 2007, and others). Nearly all is of liquid drops, whose works were divided by 0.78, the median ratio of the liquids' measured tensions to the calculated surface energies. On 18 pairs, changes were 1.21 J/m² off, against 1.36 for predicting none. All 18 were calculated to wet fully, though 13 were measured at over 90°, perhaps on oxidised faces. Each value is then twice the metal's surface energy, whatever the substrate. With one disputed pair, Cu on TiB₂, the method is no better than predicting no change. The height is unchecked. Those pairs are all on TiB₂, ZrB₂ and HfB₂, so the other borides are unchecked, as are films of Sb, Bi and compounds.", "properties": {"work of adhesion": {"bar": "missed, with an error in a change of 1.21 J/m² where at most 0.45 was allowed, and 55% of signs right where 80% were needed", "least_change_taken_as_resolved": "1.3 J/m²"}}}, "warnings": ["This face's ending names its highest atoms, or an ionic crystal's highest cation, which needn't make up its whole outer plane."], "work_of_adhesion_J_per_m2": 1.19, "work_to_part_J_per_m2": 3.25, "work_to_part_before_sides_relax_J_per_m2": 3.45, "work_to_part_by_PET_MAD_J_per_m2": 2.69, "contact_angle_degrees": 0, "metal_surface_energy_J_per_m2": 0.59, "ceramic_surface_energy_mean_of_both_faces_J_per_m2": 3.36, "first_layer_above_highest_ceramic_atom_angstrom": 2.25, "first_layer_to_nearest_ceramic_atom": {"Sn–Mo": {"least_angstrom": 2.69, "mean_angstrom": 2.73}, "Sn–B": {"least_angstrom": 3.33, "mean_angstrom": 3.71}}, "in_the_top_angstrom_of_a_cell_of_the_bare_face": "4 Mo and 1 B", "area_angstrom2": 91.7, "film_principal_strains": [0.0517, -0.0574], "angle_as_laid_between_film_shortest_in_plane_bond_and_face_shortest_repeat_degrees": 16.7, "k_mesh": [5, 2, 1], "crystals": ["Mo₂B is indexed in I4/mcm, with a = 5.530 Å, c = 4.740 Å, as DFT relaxed it. It started from the Crystallography Open Database's entry 1511240, which PET-MAD relaxed first."], "structure_relaxed_by_PET_MAD": {"cell_angstrom": [[5.53, 0.0, 0.0], [0.0, 16.59, 0.0], [0.0, 0.0, 30.061]], "elements": ["Mo", "Mo", "Mo", "Mo", "Mo", "Mo", "Mo", "Mo", "Mo", "Mo", "Mo", "Mo", "B", "B", "B", "B", "B", "B", "Mo", "Mo", "Mo", "Mo", "Mo", "Mo", "Mo", "Mo", "Mo", "Mo", "Mo", "Mo", "B", "B", "B", "B", "B", "B", "Mo", "Mo", "Mo", "Mo", "Mo", "Mo", "Mo", "Mo", "Mo", "Mo", "Mo", "Mo", "B", "B", "B", "B", "B", "B", "Mo", "Mo", "Mo", "Mo", "Mo", "Mo", "Mo", "Mo", "Mo", "Mo", "Mo", "Mo", "B", "B", "B", "B", "B", "B", "Sn", "Sn", "Sn", "Sn", "Sn", "Sn", "Sn", "Sn", "Sn", "Sn", "Sn", "Sn", "Sn", "Sn", "Sn", "Sn", "Sn", "Sn", "Sn", "Sn", "Sn", "Sn", "Sn", "Sn", "Sn", "Sn", "Sn", "Sn", "Sn", "Sn", "Sn", "Sn", "Sn", "Sn", "Sn", "Sn", "Sn", "Sn", "Sn", "Sn"], "positions_angstrom": [[3.699, 15.538, 13.304], [3.712, 4.614, 13.27], [3.872, 10.088, 13.331], [1.063, 14.776, 13.26], [0.92, 3.701, 13.299], [1.015, 9.328, 13.295], [1.848, 11.996, 13.299], [1.751, 1.028, 13.292], [1.704, 6.482, 13.264], [4.579, 12.916, 13.271], [4.424, 1.801, 13.328], [4.593, 7.247, 13.306], [2.786, 13.805, 12.021], [2.726, 2.783, 12.096], [2.797, 8.294, 12.274], [5.498, 0.002, 12.279], [5.509, 5.51, 12.041], [5.569, 11.079, 12.103], [0.939, 12.891, 10.956], [0.894, 1.814, 10.959], [0.948, 7.392, 10.949], [3.72, 11.976, 10.959], [3.7, 0.917, 10.968], [3.668, 6.488, 10.949], [4.632, 14.788, 10.949], [4.577, 3.688, 10.959], [4.598, 9.212, 10.969], [1.816, 15.691, 10.948], [1.821, 4.597, 10.958], [1.869, 10.108, 10.961], [2.778, 13.833, 9.828], [2.75, 2.752, 9.786], [2.772, 8.301, 9.699], [-0.005, 0.006, 9.69], [-0.01, 5.538, 9.808], [0.016, 11.046, 9.779], [3.703, 15.653, 8.545], [3.703, 4.593, 8.545], [3.703, 10.123, 8.545], [0.938, 14.763, 8.545], [0.938, 3.702, 8.545], [0.938, 9.233, 8.545], [1.828, 11.998, 8.545], [1.828, 0.938, 8.545], [1.828, 6.468, 8.545], [4.593, 12.888, 8.545], [4.593, 1.828, 8.545], [4.593, 7.358, 8.545], [0.0, 16.59, 7.391], [0.0, 5.53, 7.391], [0.0, 11.06, 7.391], [2.765, 13.825, 7.383], [2.765, 2.765, 7.383], [2.765, 8.295, 7.383], [0.929, 12.898, 6.202], [0.929, 1.838, 6.202], [0.929, 7.368, 6.202], [3.692, 11.989, 6.202], [3.692, 0.929, 6.202], [3.692, 6.459, 6.202], [4.601, 14.752, 6.202], [4.601, 3.692, 6.202], [4.601, 9.222, 6.202], [1.838, 15.661, 6.202], [1.838, 4.601, 6.202], [1.838, 10.131, 6.202], [2.765, 13.825, 5.5], [2.765, 2.765, 5.5], [2.765, 8.295, 5.5], [0.0, 16.59, 5.506], [0.0, 5.53, 5.506], [0.0, 11.06, 5.506], [5.398, 11.592, 15.512], [5.353, 14.972, 15.674], [5.843, 18.478, 15.697], [5.629, 21.89, 15.451], [5.323, 25.139, 15.678], [2.669, 13.593, 15.444], [2.965, 16.834, 15.677], [2.902, 19.879, 15.526], [2.946, 23.226, 15.685], [2.455, 26.744, 15.703], [2.673, 10.338, 18.64], [2.708, 13.608, 18.507], [2.844, 16.921, 18.643], [2.853, 20.237, 18.563], [2.766, 23.582, 18.63], [5.438, 11.649, 18.562], [5.49, 14.922, 18.63], [5.621, 18.266, 18.638], [5.611, 21.613, 18.507], [5.514, 24.902, 18.636], [5.533, 12.206, 21.628], [5.533, 15.524, 21.628], [5.533, 18.842, 21.628], [5.533, 22.16, 21.628], [5.533, 25.478, 21.628], [2.768, 13.035, 21.628], [2.768, 16.353, 21.628], [2.768, 19.671, 21.628], [2.768, 22.99, 21.628], [2.768, 26.308, 21.628], [2.768, 10.547, 24.561], [2.768, 13.865, 24.561], [2.768, 17.183, 24.561], [2.768, 20.501, 24.561], [2.768, 23.819, 24.561], [5.534, 11.376, 24.561], [5.534, 14.694, 24.561], [5.534, 18.012, 24.561], [5.534, 21.33, 24.561], [5.534, 24.648, 24.561]]}, "structure_relaxed_by_DFT": {"cell_angstrom": [[5.53, 0.0, 0.0], [0.0, 16.59, 0.0], [0.0, 0.0, 30.061]], "elements": ["Mo", "Mo", "Mo", "Mo", "Mo", "Mo", "Mo", "Mo", "Mo", "Mo", "Mo", "Mo", "B", "B", "B", "B", "B", "B", "Mo", "Mo", "Mo", "Mo", "Mo", "Mo", "Mo", "Mo", "Mo", "Mo", "Mo", "Mo", "B", "B", "B", "B", "B", "B", "Mo", "Mo", "Mo", "Mo", "Mo", "Mo", "Mo", "Mo", "Mo", "Mo", "Mo", "Mo", "B", "B", "B", "B", "B", "B", "Mo", "Mo", "Mo", "Mo", "Mo", "Mo", "Mo", "Mo", "Mo", "Mo", "Mo", "Mo", "B", "B", "B", "B", "B", "B", "Sn", "Sn", "Sn", "Sn", "Sn", "Sn", "Sn", "Sn", "Sn", "Sn", "Sn", "Sn", "Sn", "Sn", "Sn", "Sn", "Sn", "Sn", "Sn", "Sn", "Sn", "Sn", "Sn", "Sn", "Sn", "Sn", "Sn", "Sn", "Sn", "Sn", "Sn", "Sn", "Sn", "Sn", "Sn", "Sn", "Sn", "Sn", "Sn", "Sn"], "positions_angstrom": [[3.704, 15.564, 13.26], [3.706, 4.619, 13.246], [3.822, 10.133, 13.265], [1.041, 14.746, 13.224], [0.918, 3.707, 13.262], [0.975, 9.323, 13.26], [1.856, 12.006, 13.268], [1.793, 1.028, 13.254], [1.729, 6.45, 13.227], [4.59, 12.917, 13.249], [4.476, 1.843, 13.262], [4.597, 7.267, 13.264], [2.797, 13.822, 11.995], [2.728, 2.782, 12.069], [2.78, 8.297, 12.271], [5.519, 0.005, 12.268], [5.503, 5.524, 12.005], [5.571, 11.078, 12.08], [0.953, 12.88, 10.931], [0.903, 1.809, 10.934], [0.963, 7.396, 10.929], [3.733, 11.992, 10.934], [3.721, 0.916, 10.937], [3.67, 6.504, 10.928], [4.63, 14.801, 10.927], [4.566, 3.7, 10.931], [4.578, 9.21, 10.941], [1.805, 15.693, 10.928], [1.814, 4.587, 10.929], [1.864, 10.103, 10.937], [2.781, 13.839, 9.824], [2.748, 2.748, 9.791], [2.769, 8.303, 9.702], [-0.002, 0.008, 9.697], [-0.014, 5.545, 9.817], [0.018, 11.042, 9.787], [3.703, 15.653, 8.545], [3.703, 4.593, 8.545], [3.703, 10.123, 8.545], [0.938, 14.763, 8.545], [0.938, 3.702, 8.545], [0.938, 9.233, 8.545], [1.828, 11.998, 8.545], [1.828, 0.938, 8.545], [1.828, 6.468, 8.545], [4.593, 12.888, 8.545], [4.593, 1.828, 8.545], [4.593, 7.358, 8.545], [0.0, 16.59, 7.391], [0.0, 5.53, 7.391], [0.0, 11.06, 7.391], [2.765, 13.825, 7.383], [2.765, 2.765, 7.383], [2.765, 8.295, 7.383], [0.929, 12.898, 6.202], [0.929, 1.838, 6.202], [0.929, 7.368, 6.202], [3.692, 11.989, 6.202], [3.692, 0.929, 6.202], [3.692, 6.459, 6.202], [4.601, 14.752, 6.202], [4.601, 3.692, 6.202], [4.601, 9.222, 6.202], [1.838, 15.661, 6.202], [1.838, 4.601, 6.202], [1.838, 10.131, 6.202], [2.765, 13.825, 5.5], [2.765, 2.765, 5.5], [2.765, 8.295, 5.5], [0.0, 16.59, 5.506], [0.0, 5.53, 5.506], [0.0, 11.06, 5.506], [5.438, 11.498, 15.384], [5.345, 14.974, 15.611], [5.813, 18.438, 15.621], [5.621, 21.891, 15.345], [5.378, 25.064, 15.646], [2.695, 13.59, 15.339], [2.891, 16.738, 15.644], [2.874, 19.775, 15.394], [2.967, 23.192, 15.621], [2.48, 26.685, 15.62], [2.692, 10.367, 18.491], [2.708, 13.61, 18.317], [2.815, 16.947, 18.513], [2.839, 20.246, 18.356], [2.773, 23.597, 18.488], [5.449, 11.58, 18.364], [5.486, 14.818, 18.495], [5.588, 18.19, 18.492], [5.599, 21.538, 18.312], [5.531, 24.816, 18.509], [5.528, 12.193, 21.397], [5.528, 15.511, 21.397], [5.528, 18.829, 21.397], [5.528, 22.147, 21.397], [5.528, 25.466, 21.397], [2.763, 13.023, 21.397], [2.763, 16.341, 21.397], [2.763, 19.659, 21.397], [2.763, 22.977, 21.397], [2.763, 26.295, 21.397], [2.763, 10.534, 24.331], [2.763, 13.852, 24.331], [2.763, 17.17, 24.331], [2.763, 20.488, 24.331], [2.763, 23.806, 24.331], [5.528, 11.364, 24.331], [5.528, 14.682, 24.331], [5.528, 18.0, 24.331], [5.528, 21.318, 24.331], [5.528, 24.636, 24.331]]}, "work_of_adhesion_is_capped": "The calculated work to part is larger than the metal's own work of cohesion, so the work of adhesion is the latter. The work to part is the interface's, and a margin of under about 0.1 J/m² doesn't settle which would break first.", "run_times": ["search of a film's placings with PET-MAD (112 atoms): 99 s on 16 vCPUs (AMD EPYC).", "r²SCAN+rVV10 relaxation of a slab, 5 runs (40 to 112 atoms): 39 to 653 s each on 16 vCPUs (AMD EPYC, Intel Xeon)."]}